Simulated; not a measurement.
{"formula": "Sr2Pd2ZnAl", "space_group": "Ibam", "property": "optical response and colour of a metal", "method": {"name": "r²SCAN", "program": "dft", "known_error": "In our tests on 21 metals, its reflectance near 633 nm missed the measured one by 4 percentage points in the median, but by 19 to 28 in copper, TiN and AuAl₂, and in an earlier test by 38 in VN."}, "notes": ["The spectrum is that of independent particles, without local fields or spin–orbit coupling. The free electrons' damping isn't calculated, but taken as 0.1 eV. The transitions between bands are smeared by 0.1 eV, and their lifetimes, which would smooth peaks and dips, are left out.", "A reflectance is a flat surface's at normal incidence, and the colour is that of its mirror reflection in daylight. They and ε are means over polarisations. The film is free-standing and has that mean ε, and the sunlight is AM1.5G. The sphere is far smaller than the wavelength, and a value for a range is a mean over photon energy. The dip is the lowest clear local minimum from 390 to 750 nm, and its place is only rough.", "The lowest plasmon is taken as the first energy at which ε₁ rises through zero with an ε₂ under 2, or under 5 if that zero is sharp. The strongest peak of energy loss can lie far higher. Over 8 eV ε₁ often grazes zero, so the plasmon can be many eV wide, and another zero could have counted. Its energy hasn't been tested against measurement."], "structure": {"cell": {"a": 6.168, "b": 15.216, "c": 6.149}, "sites": [["Sr", "8j", 0.2438, 0.1661, 0], ["Pd", "8j", 0.2382, 0.41, 0], ["Zn", "4a", 0, 0, 0.25], ["Al", "4b", 0.5, 0, 0.25]], "relaxed_in": "r²SCAN", "starting_structure": "a calculated one from the Alexandria database"}, "values": {"unscreened_plasma_energy_of_free_electrons_eV": 4.16, "least_unscreened_plasma_energy_over_polarisations_eV": 2.08, "polarisation_of_plasmon_and_onset": "along a", "lowest_plasmon_eV": 10.94, "interband_onset_eV": null, "reflectance_percent": {"450 nm": 52, "550 nm": 65, "633 nm": 72, "650 nm": 71}, "permittivity_at_633_nm": {"ε1": -10, "ε2": 13}, "dip_in_reflectance": {"wavelength_nm": 410, "reflectance_percent": 42}, "interband_ε2": {"0.5 eV": 70, "0.75 eV": 36, "1 eV": 29, "1.25 eV": 23, "1.5 eV": 18, "2 eV": 12, "3 eV": 6.3, "5 eV": 2.9}, "plasmonic_quality_−ε1/ε2_at_633_nm": 0.79, "colour_CIELAB": {"L*": 85, "a*": -1, "b*": 13, "C*": 13}, "sunlight_absorbed_by_an_opaque_piece_percent": 32, "daylight_through_a_10_nm_film_percent": 39, "width_of_hyperbolic_range_eV": 0.0, "absorption_of_a_small_sphere_in_water_um2_per_um3": {"400 to 700 nm": 34, "700 to 1350 nm": 4.0}, "mean_interband_ε2_from_800_to_2500_nm": 32}, "ground_state": {"method": "r²SCAN", "program": "dft", "energy_above_hull_meV_per_atom": 42, "magnetic_order": "none"}, "notes_on_the_results": {"notes": ["The free electrons' plasma energy is 4.16 eV (4.9 along a, 2.1 along b and 4.8 along c). The plasmon is given for light polarised along a, where the crystal conducts best. That polarisation's ε₁ first rises through zero at 5.73 eV, but with an ε₂ of 2.3 that is too damped to count as a plasmon. With such a loss a zero counts only if its width is under a fifth of its energy, and this one's width is 5.20 eV. The lowest zero that is sharp, or has little loss, is the plasmon at 10.94 eV. By axis, the lowest plasmons are: none under 8 eV (a zero at 5.73 eV is too damped) along a, 7.43 eV (a zero at 0.24 eV is too damped) along b and none under 8 eV (a zero at 5.86 eV is too damped) along c.", "Up to 8 eV, the mean ε₂ of the transitions between bands has a local peak of 6.9 at 3.2 eV. For light polarised along a, the ε₂ of the transitions between bands is already over 1 at 0.3 eV, the lowest energy that is looked at, so no onset is given. A clear window, in which it stays under 1 just above the plasmon, is looked for only where the plasmon lies under 5 eV.", "At 633 nm, by axis, ε is −12 + 7.2i along a, −7.4 + 24i along b and −12 + 7.0i along c. Depending on the polarisation, it reflects 76% along a, 63% along b and 76% along c, a contrast of 13 points.", "Between 0.5 and 5 eV, a small sphere of it in water absorbs with its most prominent peak at 4.99 eV, where its cross-section for each volume is 104 μm² per μm³ and ε is −1.1 + 2.7i for the polarisation that absorbs most. The sphere's plasmon needs ε₁ near −3.5 and a small ε₂.", "From 0.71 eV to 1.78 eV, ε₁ is negative for one polarisation and positive for another, and that is the widest of several such stretches. But to count as hyperbolic it has to be larger in size than ε₂ in both, and no such range is 0.05 eV wide. Within that stretch it comes nearest at 1.16 eV, where ε is −31 + 25i along a, 13 + 25i along b and −30 + 24i along c."]}, "run_times": {"this_property": ["r²SCAN single point with independent-particle optics (12 atoms, 200 k-points, 100-point k-mesh for the optics, 194 bands, k·p interpolation between the k-points): 2.8 min on 4 vCPUs (AMD EPYC)."]}}